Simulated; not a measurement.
{"formula": "BaMn2As2", "space_group": "I4/mmm", "property": "relaxed structure and ground state", "method": {"name": "B3LYP", "program": "dft", "in_general": "The crystal is relaxed with density functional theory in a plane-wave PAW code, using B3LYP, a hybrid functional that was fitted to molecules, with a fifth of exact exchange, with spin. DFT starts from a learned potential's guess (PET-MAD or PET-OMat) where that lies near the starting structure, and from the starting structure too where the guess goes far. A few collinear magnetic orders are tried wherever a moment survives, and the relaxation keeps the starting symmetry unless such an order lowers it. All this is at 0 K, for perfectly ordered crystals, without zero-point energy, spin–orbit coupling, a Hubbard U or long-range dispersion forces. Here r²SCAN relaxes each crystal first and searches its magnetic orders. B3LYP then relaxes it again on a coarser k-mesh, and its energy is corrected to the usual mesh by the change that r²SCAN shows between the two. In HSE06, where we tested it, that leaves an error of about 2 meV per atom in an insulator, and up to 20 in a metal. Where both functionals give a crystal no moments and a gap of over 0.15 eV, and r²SCAN shows that the coarser mesh displaces its structure, that is corrected in the same way."}, "values": {"volume_Å3_per_atom": 25.19, "density_g_per_cm3": 5.24, "formation_energy_eV_per_atom": -0.997, "band_gap_eV": 1.67, "least_direct_gap_eV": 1.89, "magnetic_order": "antiferromagnetic", "net_spin_moment_μB_per_formula_unit": 0.0, "largest_atomic_spin_moment_μB": 4.17}, "structure": {"cell": {"a": 4.26, "c": 13.882}, "sites": [["Ba", "2a", 0, 0, 0], ["Mn", "4d", 0, 0.5, 0.25], ["As", "4e", 0, 0, 0.3593]], "relaxed_in": "B3LYP", "starting_structure": "a calculated one from the Materials Project", "before_relaxation": {"space_group": "I4/mmm", "cell": {"a": 4.264, "c": 13.381}, "sites": [["Ba", "2a", 0, 0, 0], ["Mn", "4d", 0, 0.5, 0.25], ["As", "4e", 0, 0, 0.3619]]}}, "notes_on_the_results": {"notes": ["Relaxed BaMn₂As₂: space group I4/mmm, 5 atoms in the primitive cell, 25.19 Å³ per atom, 5.24 g/cm³", "Neighbours: Ba has 8 As at 3.59 Å [BaAs₈ cube]. Mn has 4 As at 2.62 Å and 4 Mn at 3.01 Å [MnAs₄ tetrahedron]. As has 4 Mn at 2.62 Å and 4 Ba at 3.59 Å.", "DFT ends in this structure both from the starting structure and from a learned potential's guess. Those two relaxations were in r²SCAN, from whose result B3LYP went on.", "Formation energy: −0.997 eV per atom, from bcc Ba (space group Im-3m), antiferromagnetic δ-Mn (space group Im-3m, not its usual form) and grey As (space group R-3m).", "Magnetism: antiferromagnetic, with no net moment. Spins are opposed in all of the Mn–Mn pairs at 3.01 Å and in none at 4.26 Å. The spins form alternating (101) layers, 2.0 Å apart. The moments within atomic spheres, whose radii are about 0.4 of each atom's shortest bond and so grow with it, are Mn ±4.17 μB. r²SCAN searched the magnetic orders from seven collinear starts, and its best with opposed spins was then relaxed in B3LYP, as were parallel spins. In B3LYP it lies 373 meV per Mn below them, give or take 50 on these k-meshes. So that difference isn't given as the energy between orders. In r²SCAN itself, the best order with opposed spins lies 441 meV per Mn below parallel spins. The parallel state has little or no gap there.", "r²SCAN had relaxed the crystal to 23.37 Å³ per atom.", "Band gap (B3LYP): 1.67 eV, indirect, from a point near k = (0.05, 0.04, 0) to a point near k = (0, 0, 0.71). The least direct gap is 1.89 eV, at a point near k = (0, 0, 0.71). On this structure r²SCAN's gap is 0.76 eV, and its least direct gap is 0.94 eV. Here k is in the reciprocal axes of the conventional cell."]}, "run_times": {"this_calculation": ["r²SCAN single point, 16 runs (spin-polarised): from 5 s (5 atoms, 75 k-points) to 21 s (5 atoms, 800 k-points) on 4 vCPUs, summing to 2.9 min.", "r²SCAN single point (10 atoms, 144 k-points, spin-polarised, light settings): 8 s on 16 vCPUs (AMD EPYC).", "r²SCAN relaxation, 4 runs (5 atoms, spin-polarised): from 11 s (147 k-points, 3 steps) to 31 s (400 k-points, 8 steps) on 4 vCPUs (AMD EPYC), summing to 73 s.", "r²SCAN relaxation (10 atoms, 100 k-points, spin-polarised, 6 steps): 12 s on 16 vCPUs (AMD EPYC).", "B3LYP single point, 2 runs (5 atoms, 75 k-points, spin-polarised): 16 to 25 s each on 16 vCPUs (AMD EPYC).", "B3LYP single point, 3 runs (5 atoms, 75 k-points, spin-polarised): 49 s to 1.9 min each on 16 vCPUs, summing to 3.6 min.", "B3LYP relaxation (5 atoms, 75 k-points, spin-polarised, 5 steps): 98 s on 16 vCPUs (AMD EPYC).", "B3LYP relaxation (5 atoms, 75 k-points, spin-polarised, 4 steps): 3.6 min on 16 vCPUs (Intel Xeon).", "r²SCAN single point with band energies, 4 runs (5 atoms, 288 k-points, spin-polarised): from 18 s (bands at 15 k-points) to 36 s (bands at 112 k-points) on 4 vCPUs (AMD EPYC), summing to 97 s.", "B3LYP single point with band energies (5 atoms, 75 k-points, bands at 4 k-points, spin-polarised): 29 s on 16 vCPUs (AMD EPYC).", "Together these used 3.1 vCPU-hours."]}}